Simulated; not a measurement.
{"formula": "CsNiIrBr6", "space_group": "P312", "property": "orbital make-up of the electronic states", "method": {"name": "r²SCAN+U+rVV10 (U = 2.4 eV on Ni), with Löwdin's projections of the states", "program": "our DFT code", "known_error": "In our tests on eleven compounds of Cr to Ni, VASP's U, which acts on other orbitals than our DFT code's, gave the d states 1 to 9 points more of the valence edge, in one made the lowest empty state another band's, and moved the d states' centre up by up to 0.4 eV and the anion's p down by up to 0.6 in the five where those were compared, while another choice of orbitals often changes a share by 10 to 60% of itself."}, "notes": ["Our DFT code projects the states on free atoms' orbitals, made orthogonal by Löwdin's method, and our own script averages over energy, so counts and shares are approximate.", "A shell's centre is the mean energy of the middle 80% of its filled states, over all its element's atoms, and its marks are the means around their 10% and 90% points. Its count includes its share of the bonds, so a formally empty shell has one too.", "Energies are from the valence-band top, and states are counted down to −12 eV, or −17 for Cs 5p and Br 4p. A shell may have gaps between its marks, so its centre is a mean and needn't be a level. Weight in a distant band can pull a mark far out, and the centre too.", "The U lowers the filled states of the shell that it acts on and raises the empty ones, so these figures depend on its size.", "The shares of the highest filled and the lowest empty state are means over any states that are degenerate with them. Those within 0.3 eV can differ, since a flatter band nearby can outweigh that state.", "The rest of the states lies in shells that aren't named, such as most elements' outer s, or in no orbital, as between the atoms. Most metals' empty p shells aren't projected on, so their neighbours' counts and shares take in part of that weight.", "The empty d shell of Cs isn't projected on, so the other atoms' shares take in part of that weight.", "These states are calculated without spin–orbit coupling, which would split Br 4p, Cs 5p and Ir 5d.", "The remaining notes are on the crystal's structure and ground state.", "In our tests on five chlorides and bromides, the gap in r²SCAN with a U was up to 1.5 eV too narrow.", "With spin–orbit coupling a gap in r²SCAN+U+rVV10 is usually too narrow, so it needn't be nearer the real one than the gap without.", "r²SCAN+U+rVV10 can choose the wrong magnetic order, or give one to a crystal that really has none."], "caution": "The crystal's structure or ground state is in some doubt; see the notes after the results.", "values": {"filled_shells": {"Cs 5p": {"electrons_per_atom": 6.0, "centre_eV": -7.9, "lower_mark_eV": -7.9, "upper_mark_eV": -7.7}, "Ni 3d": {"electrons_per_atom": 8.3, "centre_eV": -3.97, "lower_mark_eV": -5.7, "upper_mark_eV": -2.3}, "Ir 5d": {"electrons_per_atom": 7.6, "centre_eV": -2.04, "lower_mark_eV": -4.6, "upper_mark_eV": -0.1}, "Br 4p": {"electrons_per_atom": 5.4, "centre_eV": -2.69, "lower_mark_eV": -4.9, "upper_mark_eV": -0.9}}, "shares_within_0.3_eV_of_the_valence_band_top_percent": {"Ir 5d": 55, "Br 4p": 42, "Ni 3d": 1, "the rest": 2}, "shares_within_0.3_eV_of_the_conduction_band_bottom_percent": {"Ni 3d": 52, "Br 4p": 25, "Ir 5d": 18, "the rest": 5}, "shares_of_the_highest_filled_state_percent": {"Ir 5d": 55, "Br 4p": 43, "Ni 3d": 1, "the rest": 1}, "shares_of_the_lowest_empty_state_percent": {"Ni 3d": 70, "Br 4p": 16, "Ir 5d": 7, "the rest": 7}, "other_spins_edge_below_the_valence_band_top_eV": 0.01, "other_spins_edge_above_the_conduction_band_bottom_eV": 0.23, "top_and_bottom_have_opposite_spins": true}, "structure": {"cell": {"a": 6.481, "c": 8.209}, "sites": [["Cs", "1a", 0, 0, 0], ["Ni", "1d", "1/3", "2/3", 0.5], ["Ir", "1f", "2/3", "1/3", 0.5], ["Br", "6l", 0.3622, 0.0071, 0.3271]], "relaxed_in": "r²SCAN+U+rVV10 (U = 2.4 eV on Ni)", "starting_structure": "a calculated one from the Alexandria database"}, "ground_state": {"method": "r²SCAN+U+rVV10", "program": "our DFT code", "energy_above_hull_meV_per_atom": 63, "magnetic_order": "ferromagnetic", "kind_of_order_is_decided_in_this_method": false}, "notes_on_the_results": {"notes": ["The highest energy at which Cs 5p holds most of the states is −7.83 eV, and the next band begins 2.00 eV above that.", "The remaining notes are on the crystal's structure and ground state.", "The magnetic order is undecided, since the lowest states are too close to rank with confidence."]}, "run_times": {"this_property": ["Our DFT code, r²SCAN+U+rVV10 single point with density of states (9 atoms, 75 k-points, 700-point k-mesh for the density of states, spin-polarised): 51 s on 16 vCPUs (Intel Xeon)."]}}